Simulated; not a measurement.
{"formula": "Th2Zn17", "space_group": "R-3m", "property": "electric field gradients and quadrupole couplings", "method": {"name": "r²SCAN", "program": "dft", "known_error": "In our tests on 74 crystals, 83 quadrupole couplings of various elements lay typically 10% from the measured ones, and within 25% four times in five, though small ones can be far off."}, "notes": ["The gradients are for atoms at rest. Vzz is the tensor's principal value of largest size. A coupling is the size of eQVzz/h, for the isotope's tabulated quadrupole moment Q (Stone, IAEA, INDC(NDS)-0833, 2021). A site's number counts its element's sites in the structure's order.", "Spin–orbit coupling is left out, which can move the gradients at and beside Th. In our tests it moved some heavy elements' by next to nothing, and Bi's in Bi₂Se₃ by over half.", "We haven't compared a gradient at Th with measurement, so the known error doesn't cover it."], "caution": "Some of these results are doubtful; see the notes after them.", "values": {"sites": {"Th": {"Vzz_1e21_V_per_m2": -4.06, "asymmetry": 0.0, "isotope": "229Th", "quadrupole_coupling_size_MHz": 306, "highest_NQR_line_MHz": 91.7}, "Zn1": {"Vzz_1e21_V_per_m2": -3.45, "asymmetry": 0.0, "Vzz_axis": "along c (towards a neighbouring Zn)", "isotope": "67Zn", "quadrupole_coupling_size_MHz": 10.2, "highest_NQR_line_MHz": 3.06}, "Zn2": {"Vzz_1e21_V_per_m2": -1.67, "asymmetry": 0.15, "Vzz_axis": "at 43° to its shortest bond (to Zn)", "isotope": "67Zn", "quadrupole_coupling_size_MHz": 4.93, "highest_NQR_line_MHz": 1.47}, "Zn3": {"Vzz_1e21_V_per_m2": -3.55, "asymmetry": 0.46, "Vzz_axis": "at 51° to its shortest bond (to Zn)", "isotope": "67Zn", "quadrupole_coupling_size_MHz": 10.5, "highest_NQR_line_MHz": 3.02}, "Zn4": {"Vzz_1e21_V_per_m2": -1.56, "asymmetry": 0.77, "Vzz_axis": "at 59° to its shortest bond (to Zn)", "isotope": "67Zn", "quadrupole_coupling_size_MHz": 4.6, "highest_NQR_line_MHz": 1.27}}}, "structure": {"cell": {"a": 8.959, "c": 13.078}, "sites": [["Th", "6c", 0, 0, 0.3377], ["Zn", "6c", 0, 0, 0.0983], ["Zn", "9d", 0.5, 0, 0.5], ["Zn", "18f", 0.2904, 0, 0], ["Zn", "18h", 0.1636, 0.8364, 0.487]], "relaxed_in": "r²SCAN", "starting_structure": "a calculated one from the Materials Project"}, "ground_state": {"method": "r²SCAN", "program": "dft", "energy_above_hull_meV_per_atom": 0, "magnetic_order": "none"}, "notes_on_the_results": {"notes": ["At Zn4, a coarser mesh of k-points changes the gradient by 7%.", "At Th, a coarser mesh of k-points may change the gradient by up to a quarter, or by 0.04 × 10²¹ V/m² where it is small."]}, "run_times": {"this_property": ["r²SCAN single point with electric field gradients, 2 runs (19 atoms): 16 s (400 k-points) and 24 s (720 k-points) on 16 vCPUs (AMD EPYC)."]}}